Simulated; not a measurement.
{"formula": "Zr3NiPt2Zn2Al", "space_group": "Amm2", "property": "optical response and colour of a metal", "method": {"name": "r²SCAN", "program": "dft", "known_error": "In our tests on 21 metals, its reflectance near 633 nm missed the measured one by 4 percentage points in the median, but by 19 to 28 in copper, TiN and AuAl₂, and in an earlier test by 38 in VN."}, "notes": ["The spectrum is that of independent particles, without local fields or spin–orbit coupling. The free electrons' damping isn't calculated, but taken as 0.1 eV. The transitions between bands are smeared by 0.1 eV, and their lifetimes, which would smooth peaks and dips, are left out.", "A reflectance is a flat surface's at normal incidence, and the colour is that of its mirror reflection in daylight. They and ε are means over polarisations. The film is free-standing and has that mean ε, and the sunlight is AM1.5G. The sphere is far smaller than the wavelength, and a value for a range is a mean over photon energy.", "The lowest plasmon is taken as the first energy at which ε₁ rises through zero with an ε₂ under 2, or under 5 if that zero is sharp. The strongest peak of energy loss can lie far higher. Over 8 eV ε₁ often grazes zero, so the plasmon can be many eV wide, and another zero could have counted. Its energy hasn't been tested against measurement."], "values": {"unscreened_plasma_energy_of_free_electrons_eV": 3.44, "least_unscreened_plasma_energy_over_polarisations_eV": 1.93, "polarisation_of_plasmon_and_onset": "along a", "lowest_plasmon_eV": 14.66, "interband_onset_eV": null, "reflectance_percent": {"450 nm": 53, "550 nm": 57, "633 nm": 61, "650 nm": 60}, "permittivity_at_633_nm": {"ε1": -1.3, "ε2": 29}, "interband_ε2": {"0.5 eV": 75, "0.75 eV": 41, "1 eV": 27, "1.25 eV": 24, "1.5 eV": 28, "2 eV": 28, "3 eV": 14, "5 eV": 9.7}, "plasmonic_quality_−ε1/ε2_at_633_nm": 0.04, "colour_CIELAB": {"L*": 81, "a*": 0, "b*": 5, "C*": 5}, "sunlight_absorbed_by_an_opaque_piece_percent": 42, "daylight_through_a_10_nm_film_percent": 19, "width_of_hyperbolic_range_eV": 0.0, "absorption_of_a_small_sphere_in_water_um2_per_um3": {"400 to 700 nm": 14, "700 to 1350 nm": 4.6}, "mean_interband_ε2_from_800_to_2500_nm": 35}, "structure": {"cell": {"a": 3.495, "b": 12.347, "c": 7.035}, "sites": [["Zr", "2a", 0, 0, 0], ["Zr", "4d", 0, 0.2016, 0.4145], ["Ni", "2a", 0, 0, 0.6062], ["Pt", "4e", 0.5, 0.1632, 0.1149], ["Zn", "4e", 0.5, 0.1263, 0.7334], ["Al", "2b", 0.5, 0, 0.3684]], "relaxed_in": "r²SCAN", "starting_structure": "a calculated one from the Open Quantum Materials Database"}, "ground_state": {"method": "r²SCAN", "program": "dft", "energy_above_hull_meV_per_atom": 4, "magnetic_order": "none"}, "notes_on_the_results": {"notes": ["The free electrons' plasma energy is 3.44 eV (5.1 along a, 2.4 along b and 1.9 along c). The plasmon is given for light polarised along a, where the crystal conducts best. That polarisation's ε₁ first rises through zero at 1.23 eV, but with an ε₂ of 18 that is too damped to count as a plasmon. The lowest zero that is sharp, or has little loss, is the plasmon at 14.66 eV.", "Up to 8 eV, the mean ε₂ of the transitions between bands has a local peak of 31 at 1.8 eV. For light polarised along a, the ε₂ of the transitions between bands is already over 1 at 0.3 eV, the lowest energy that is looked at, so no onset is given. A clear window, in which it stays under 1 just above the plasmon, is looked for only where the plasmon lies under 5 eV.", "At 633 nm, by axis, ε is −4.5 + 26i along a, 1.4 + 30i along b and −0.72 + 31i along c.", "The absorption of a small sphere of it in water has no strong, clear peak between 0.5 and 5 eV, but rises to 53 μm² per μm³ by 5 eV. The sphere's plasmon needs ε₁ near −3.5 and a small ε₂.", "From 2.93 eV to 3.48 eV, ε₁ is negative for one polarisation and positive for another, and that is the widest of several such stretches. But to count as hyperbolic it has to be larger in size than ε₂ in both, and no such range is 0.05 eV wide. Within that stretch it comes nearest at 3.08 eV, where ε is 1.0 + 14i along a, −2.6 + 13i along b and −2.5 + 13i along c."]}, "run_times": {"this_property": ["r²SCAN single point with independent-particle optics (9 atoms, 396 k-points, 198-point k-mesh for the optics, 137 bands, k·p interpolation between the k-points): 97 s on 4 vCPUs (AMD EPYC)."]}}